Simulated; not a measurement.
{"formula": "Nd2Ni12P7", "space_group": "P-6", "property": "relaxed structure and formation energy", "method": {"name": "r²SCAN", "program": "our DFT code", "known_error": "On compounds of trivalent lanthanides with 4f in the core in our tests, it missed measured volumes by 1.5% and five formation enthalpies by 0.1 eV per atom on average. Its competing phases and elements may have used any of our builds. Put on one zero, their energies agreed within 0.13 meV per atom in nine of ten, but about one magnetic run in fifty ended in another state."}, "notes": ["A learned potential took the relaxation's first steps, and DFT finished it. No distortion of lower symmetry was looked for, except any that an order of spins or orbitals brings, so the crystal may be unstable against one.", "The hull is built from a list of measured and predicted phases of these elements, in the same method. Most of those were relaxed by a learned potential and then loosely by DFT, which in a few left the potential's cell as it was.", "The states at the Fermi level are averaged over about 0.1 eV.", "A label such as Nd1 counts that element's sites, in the structure's order.", "The formation energy is relative to double hcp Nd, ferromagnetic fcc Ni and black P (measured enthalpies usually start from red P or else from white P, which lies higher).", "Our list of phases has no other structure of this formula, so none was compared.", "Nd is calculated as trivalent, with its 4f electrons held in the core, so their moment and levels are left out. Its PAW file is pslibrary's, regenerated with an added f projector that was set by agreement with VASP.", "Holding 4f in the core leaves false steps in formation energy from one lanthanide to the next. The energy above the hull mostly cancels these steps. A frozen 4f shell overstates the lanthanides' contraction."], "values": {"formation_energy_eV_per_atom": -0.776, "energy_above_hull_meV_per_atom": 24, "band_gap_eV": 0.0, "states_at_fermi_level_per_eV_per_atom": 0.45, "unenhanced_sommerfeld_coefficient_mJ_per_K2_per_mol_of_atoms": 1.05, "density_g_per_cm3": 7.61, "volume_Å3_per_atom": 12.56, "magnetic_order_without_4f_moments": "none", "dimensions_of_bonding": 3, "is_polar": false, "nearest_neighbours_Å": {"Ni–P": 2.13, "Nd–P": 2.91}, "neighbours": {"Nd1": "6 P at 2.95 Å, 12 Ni (6 at 3.04, 3 at 3.09 and 3 at 3.21 Å) and 2 Nd at 3.73 Å [NdP₆ trigonal prism; 3 more P at 3.69 Å]", "Nd2": "6 P at 2.91 Å, 9 Ni (6 at 2.98 and 3 at 3.11 Å) and 2 Nd at 3.73 Å [NdP₆ trigonal prism; 3 more P at 3.67 Å]", "Ni1 and Ni3": "4 P at 2.27 to 2.38 Å, 5 Ni at 2.46 to 2.86 Å and 3 Nd at 2.98 to 3.21 Å [NiP₄ tetrahedron, angles 107 to 116°]", "Ni2": "4 P (1 at 2.13, 1 at 2.19 and 2 at 2.33 Å), 7 Ni at 2.46 to 2.70 Å and 1 Nd at 3.09 Å [NiP₄ tetrahedron, angles 99 to 114°]", "Ni4": "5 P (1 at 2.26, 2 at 2.48 and 2 at 2.60 Å) and 9 Ni at 2.62 to 2.86 Å", "P1": "9 Ni (3 at 2.13 and 6 at 2.48 Å)", "P2": "7 Ni (5 at 2.19 to 2.28 and 2 at 2.60 Å) and 2 Nd at 2.91 Å", "P3": "7 Ni at 2.26 to 2.38 Å and 2 Nd at 2.95 Å"}, "lowest_mixture_of_other_formulas": [{"formula": "NdNi5P3", "space_group": "Cmcm", "share_of_atoms": 0.857, "formation_energy_eV_per_atom": -0.847, "structure_is_by_analogy": true}, {"formula": "Ni2P", "space_group": "Fm-3m", "share_of_atoms": 0.143, "formation_energy_eV_per_atom": -0.524, "structure_is_from": "Alexandria"}], "energy_above_that_mixture_meV_per_atom": 24}, "structure": {"cell": {"a": 9.035, "c": 3.732}, "sites": [["Nd", "1a", 0, 0, 0], ["Nd", "1d", "1/3", "2/3", 0.5], ["Ni", "3j", 0.097, 0.3933, 0], ["Ni", "3j", 0.3952, 0.2104, 0], ["Ni", "3k", 0.0453, 0.7601, 0.5], ["Ni", "3k", 0.5508, 0.1251, 0.5], ["P", "1e", "2/3", "1/3", 0], ["P", "3j", 0.0702, 0.6317, 0], ["P", "3k", 0.2689, 0.0371, 0.5]], "relaxed_in": "r²SCAN", "before_relaxation": {"source": "a calculated one from the Materials Project", "space_group": "P-6", "cell": {"a": 9.101, "c": 3.73}, "sites": [["Nd", "1a", 0, 0, 0], ["Nd", "1d", "1/3", "2/3", 0.5], ["Ni", "3j", 0.1009, 0.392, 0], ["Ni", "3j", 0.3946, 0.2087, 0], ["Ni", "3k", 0.0446, 0.7594, 0.5], ["Ni", "3k", 0.548, 0.12, 0.5], ["P", "1e", "2/3", "1/3", 0], ["P", "3j", 0.0682, 0.6268, 0], ["P", "3k", 0.2663, 0.0359, 0.5]]}}, "notes_on_the_results": {"notes": ["Through its 6 P, each Nd shares faces with 2 Nd, edges with 12 Ni, and corners with 18 Ni. Through their 4 P, Ni1 and Ni3 each share edges with 3 Nd and 5 Ni, and corners with 2 Nd and 14 Ni (Ni–P–Ni 108 to 149°). Through its 4 P, Ni2 shares edges with 1 Nd and 7 Ni, and corners with 4 Nd and 12 Ni (Ni–P–Ni 106 to 149°). Through its 5 P, Ni4 shares edges with 1 Nd and 11 Ni, and corners with 4 Nd and 12 Ni (Ni–P–Ni 108 to 142°).", "The Ni₂P in the mixture lies 33 meV per atom below a measured form, which is in space group P-62m (COD 1537576).", "The relaxed crystal is itself among the listed phases, one from the Materials Project, and the Materials Project or the COD lists a sample in its space group.", "No lower state came from starting with parallel spins."]}, "run_times": {"relaxation_and_ground_state": ["The learned potential PET-OMat, first guess at the structure, which DFT may not use (21 atoms): 9 s on 4 vCPUs (AMD EPYC).", "Our DFT code, r²SCAN single point, 5 runs (21 atoms): from 25 s (160 k-points, light settings) to 62 s (468 k-points) on 4 vCPUs, summing to 3.8 min.", "Our DFT code, r²SCAN relaxation (21 atoms, 160 k-points, 5 steps): 58 s on 4 vCPUs (Intel Xeon 6975P-C).", "Our DFT code, r²SCAN single point with band energies (21 atoms, 275 k-points, bands at 132 k-points): 1.9 min on 4 vCPUs (Intel Xeon 6975P-C).", "Together these used 27 vCPU-minutes."]}}